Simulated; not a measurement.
{"formula": "Nb5O12F", "space_group": "Pmma", "property": "band gap under pressure", "method": {"name": "r²SCAN, from cells of slightly less and more volume with the shape and atoms relaxed, at 0 K", "program": "dft", "known_error": "In our tests of r²SCAN on nine mostly stiff crystals without moments, the gap's dE/d ln V was on average 1.0 eV from the measured one and its dE/dP 7 meV per GPa, though a soft crystal's error per GPa can be many times that."}, "notes": ["The remaining notes are on the crystal's structure and ground state.", "The gap in r²SCAN is typically 20 to 30% too narrow, by our tests."], "caution": "Some of these results are doubtful; see the notes after them.", "values": {"gap_slope_with_pressure_meV_per_GPa": 10.0, "gap_slope_with_log_volume_eV": -1.98, "least_direct_gap_slope_with_log_volume_eV": null, "hydrostatic_bulk_modulus_GPa": 198}, "structure": {"cell": {"a": 17.784, "b": 3.804, "c": 6.438}, "sites": [["Nb", "2e", 0.25, 0, 0.242], ["Nb", "4i", 0.0642, 0, 0.3102], ["Nb", "4i", 0.1433, 0, 0.7847], ["O", "2e", 0.25, 0, 0.8111], ["O", "2f", 0.25, 0.5, 0.1934], ["O", "4i", 0.0483, 0, 0.6191], ["O", "4i", 0.1459, 0, 0.0933], ["O", "4i", 0.1714, 0, 0.4632], ["O", "4j", 0.0583, 0.5, 0.2809], ["O", "4j", 0.1293, 0.5, 0.8003], ["F", "2a", 0, 0, 0]], "relaxed_in": "r²SCAN", "starting_structure": "a calculated one from the Materials Project"}, "ground_state": {"method": "r²SCAN", "program": "dft", "energy_above_hull_meV_per_atom": 24, "band_gap_eV": 2.15, "magnetic_order": "none"}, "notes_on_the_results": {"notes": ["With 2% less and more volume (steps of 0.02 in ln V), and the shape and atoms relaxed, the pressure changes by +4.15 and −3.75 GPa, which is a bulk modulus of 198 GPa. Each 1% of volume changes a by 0.17%, b by 0.32% and c by 0.51%.", "The r²SCAN gap changes by +37 meV when squeezed and by −42 meV when stretched, so dE/d ln V is −1.98 eV and dE/dP is 10.0 meV per GPa.", "The least direct gap changes by +42 meV when squeezed and by −22 meV when stretched. Those make no single slope. The squeezed side alone gives a dE/d ln V of −2.11 eV and the stretched side −1.12, and neither counts as a result.", "Its elastic constants didn't settle whether the structure is mechanically stable, and these results are for it with its symmetry kept."]}, "run_times": {"this_property": ["r²SCAN relaxation in a fixed cell, 8 runs (36 atoms, 100 k-points): from 20 s (1 step) to 76 s (6 steps) on 16 vCPUs, summing to 6.6 min.", "r²SCAN single point with band energies, 3 runs (36 atoms, bands at 34 k-points): from 9 s to 19 s (both of those: 24 k-points) on 16 vCPUs, summing to 40 s.", "Together these used 1.9 vCPU-hours."]}}